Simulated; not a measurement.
{"formula": "InSb", "space_group": "F-43m", "property": "point defect", "of": {"defect": "Sn on In's site"}, "method": {"name": "HSE06 supercell at one k-point, with the atoms relaxed from where r²SCAN+rVV10 left them after a search in PBEsol, and corrected for its size, with r²SCAN+rVV10's changes of energy in a larger supercell of 128 atoms", "program": "VASP 6.6.1, with our DFT code for the band gap and the permittivities, and pydefect 0.10.1 for the correction", "known_error": "Twenty donors' levels were 0.13 eV from measured ones on average, but the eight deeper than 0.1 eV were 0.3 off and the worst 1.2; those tests had no larger supercell and no relaxation in the hybrid."}, "notes": ["Charges from +1 to −1 were calculated, in a supercell of 54 atoms whose images lie 13.8 Å apart. There, at one mean-value k-point, away from Γ, VASP relaxed nine defect structures with PBEsol, and then, with r²SCAN+rVV10, the best at each charge that the defect held. A relaxation stops, often at its first step in the second functional, once it is predicted to gain under 4 meV more in the first or 8 meV in the second, and that gain is counted. One that runs out of steps may have up to 50 meV left. The size correction (after Kumagai and Oba) uses a static permittivity of 16.0, from our DFT code's perturbation theory with r²SCAN. That functional gives this crystal a direct gap of only 0.12 eV, so the permittivity is a rough one, from a coarse k-mesh that avoids the points of high symmetry.", "A shallow level's depth isn't the hybrid's own, since the model takes its mass and permittivity from the study in r²SCAN.", "The remaining notes are on the crystal's structure and ground state.", "With spin–orbit coupling a gap in r²SCAN+rVV10 is usually too narrow, so it needn't be nearer the real one than the gap without."], "caution": "Some of these results are doubtful; see the notes after them.", "values": {"host_band_gap_eV": 0.36, "stable_charges": [1, 0], "further_charges_may_be_stable": true, "transition_levels": [{"charges": "+1/0", "above_valence_band_eV": 0.36, "below_conduction_band_eV": 0.0, "kind": "shallow donor"}]}, "structure": {"cell": {"a": 6.521}, "sites": [["In", "4a", 0, 0, 0], ["Sb", "4c", 0.25, 0.25, 0.25]], "relaxed_in": "r²SCAN+rVV10", "starting_structure": "a measured one from the Crystallography Open Database"}, "ground_state": {"method": "r²SCAN+rVV10", "program": "our DFT code", "energy_above_hull_meV_per_atom": 0, "magnetic_order": "none"}, "notes_on_the_results": {"notes": ["VASP then relaxed the perfect cell and three of the defect's structures in HSE06, on the same lattice but without dispersion forces. The perfect cell's atoms hardly moved. The valence-band top is the perfect cell's highest level, moved by r²SCAN's step from its k-point to the true top, and the gap of 0.4 eV is HSE06's by our DFT code. Spin–orbit coupling is left out, and may narrow that gap by up to a few tenths of an eV.", "With r²SCAN+rVV10, VASP also relaxed the states that are stable or nearly so in a larger supercell, of 128 atoms whose images lie 18.4 Å apart, and corrected them likewise. That changed their energies by −0.01 eV at +1. HSE06 wasn't run in that cell, and its energies at those charges are given the same changes.", "As the Fermi level rises through the gap, the defect's charge goes from +1 to 0. (+1/0) is shallow: no deeper state of its electron was found, and a hydrogen-like model with a calculated band mass of 0.045 free-electron masses binds it by under 0.01 eV. No negative state was found to be stable in the gap.", "Counting from the valence-band top, the study from r²SCAN+rVV10's energies, in the same gap, has (+1/0) shallow, under 0.01 eV from the conduction-band bottom by a hydrogen-like model.", "At a charge of +1, it has 4 Sb at 2.85 Å, where In had 4 Sb at 2.82 Å.", "The defect's own relaxation in HSE06 gained 0.00 eV at +1, 0.01 eV at 0 and 0.02 eV at −1.", "A DX centre isn't ruled out, since the search has missed that deep state of charge −1 in other such donors. With so narrow a gap in r²SCAN the bands are far from parabolic, so the band mass is rough, and so is a shallow level's depth. Only the nearest neighbours are listed, so longer bonds may be left out.", "The remaining notes are on the crystal's structure and ground state.", "In r²SCAN+rVV10, a gap as narrow as this crystal's is often half the real one, or less."]}, "run_times": {"this_property": ["Our DFT code, r²SCAN single point, 2 runs (2 atoms): 3 s (8×8×8 k-mesh) and 7 s (5×5×5 k-mesh) on 4 vCPUs (Intel Xeon).", "Our DFT code, r²SCAN single point with band energies, 4 runs (2 atoms, 7×7×7 k-mesh): from 4 s (bands at 4 k-points) to 12 s (bands at 2 k-points) on 4 vCPUs (Intel Xeon), summing to 30 s.", "Our DFT code, HSE06 single point (2 atoms, 6×6×6 k-mesh): 5 s on 16 vCPUs (Intel Xeon).", "Our DFT code, HSE06 single point with band energies, 3 runs (2 atoms, 6×6×6 k-mesh, bands at 2 k-points): 9 to 46 s each on 16 vCPUs (Intel Xeon), summing to 65 s.", "Our DFT code, r²SCAN DFPT permittivity and Born charges with their ground state (2 atoms, 5×5×5 k-mesh): 37 s on 4 vCPUs (Intel Xeon).", "Our DFT code, r²SCAN DFPT Γ-point phonons with their ground state (2 atoms, 5×5×5 k-mesh): 40 s on 4 vCPUs (Intel Xeon).", "pydefect, finite-size charge corrections, 13 runs: 2 to 3 s each on 4 vCPUs (AMD EPYC), summing to 30 s.", "Its runs, timed or not, include those on the perfect crystal, and the semilocal search for the defect's structures."]}}